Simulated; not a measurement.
{"formula": "LaRu4P12", "space_group": "Im-3", "property": "relaxed structure and ground state", "method": {"name": "r²SCAN", "program": "VASP 6.6.1", "in_general": "The crystal is relaxed with density functional theory in VASP, a plane-wave PAW code, using r²SCAN, a meta-GGA functional, with spin. DFT starts from a learned potential's guess (PET-MAD or PET-OMat) where that lies near the starting structure, and from the starting structure too where the guess goes far. A few collinear magnetic orders are tried wherever a moment survives, and the relaxation keeps the starting symmetry unless such an order lowers it. All this is at 0 K, for perfectly ordered crystals, without zero-point energy, spin–orbit coupling, a Hubbard U or long-range dispersion forces. VASP gives the energies, forces and stresses, and our own optimiser moves the atoms and the cell, with the stress corrected for the finite cutoff."}, "values": {"volume_Å3_per_atom": 15.52, "density_g_per_cm3": 5.76, "formation_energy_eV_per_atom": -0.768, "cohesive_energy_eV_per_atom": 4.88, "band_gap_eV": 0.0, "magnetic_order": "none"}, "structure": {"cell": {"a": 8.081}, "sites": [["La", "2a", 0, 0, 0], ["Ru", "8c", 0.25, 0.25, 0.25], ["P", "24g", 0, 0.1438, 0.3583]], "relaxed_in": "r²SCAN", "starting_structure": "a calculated one from the Materials Project", "before_relaxation": {"space_group": "Im-3", "cell": {"a": 8.08}, "sites": [["La", "2a", 0, 0, 0], ["Ru", "8c", 0.25, 0.25, 0.25], ["P", "24g", 0, 0.1437, 0.3586]]}}, "notes_on_the_results": {"notes": ["Relaxed LaRu₄P₁₂: space group Im-3, 17 atoms in the primitive cell, 15.52 Å³ per atom, 5.76 g/cm³", "Neighbours: La has 12 P at 3.12 Å and 8 Ru at 3.50 Å. Ru has 6 P at 2.36 Å and 2 La at 3.50 Å [RuP₆ octahedron, angles 82 to 98°]. P has 2 P at 2.29 and 2.32 Å, 2 Ru at 2.36 Å and 1 La at 3.12 Å.", "Formation energy: −0.768 eV per atom, from double hcp La (space group P6_3/mmc), hcp Ru (space group P6_3/mmc) and black P (space group Cmce; measured enthalpies usually start from red P or else from white P, which lies higher).", "Magnetism: no moments survive from a start with parallel spins.", "Band gap (r²SCAN): none, so it is a metal. The density of states at the Fermi level, averaged over about 0.1 eV, is 0.26 per eV per atom."]}, "run_times": {"this_calculation": ["VASP, r²SCAN single point, 2 runs (17 atoms): 3.0 min (3×3×3 k-mesh, spin-polarised, light settings) and 6.6 min (6×6×6 k-mesh) on 4 vCPUs (AMD EPYC).", "The learned potential PET-OMat, finite-difference Hessian to precondition DFT's relaxation (17 atoms): 7 s on 4 vCPUs (AMD EPYC).", "VASP, r²SCAN relaxation (17 atoms, 5×5×5 k-mesh, 2 steps): 3.0 min on 16 vCPUs (AMD EPYC).", "VASP, r²SCAN single point with band energies (17 atoms, 6×6×6 k-mesh, bands at 35 k-points): 4.0 min on 16 vCPUs (AMD EPYC).", "Together these used 2.5 vCPU-hours."]}}